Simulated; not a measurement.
{"formula": "LiPrSn", "space_group": "P6_3mc", "property": "shifts of the vibrations at Γ with pressure", "method": {"name": "harmonic modes at Γ, from force constants by perturbation theory in r²SCAN, in cells with 2% less and more volume, with the shape and atoms relaxed", "program": "Our DFT code, with our own scripts for the modes and their slopes", "known_error": "In our only test on a metal, Sb, the slope was nearly twice the measured one, while in 14 insulators without moments, half of 62 measured slopes, all under 10 cm⁻¹ per GPa, were met within 0.4."}, "notes": ["A Grüneisen parameter is −d ln ν/d ln V, and a slope is that times the frequency over the bulk modulus, both at zero pressure and 0 K.", "Under 50 cm⁻¹ neither a Grüneisen parameter nor a slope counts as a value, since a small error in the forces can change them much.", "In our tests, two codes' Grüneisen parameters differed by up to 0.15 for lines above 170 cm⁻¹, and mostly by up to 0.4 for those from 90 to 150, and none under 90 was compared. For a line near 90 cm⁻¹ that pressure softens fast, they were −5.9 and −4.4.", "In our tests on 20 non-magnetic metals in r²SCAN, 1.5 times the k-points along each axis changed the highest line's Grüneisen parameter by 3% or less in 18, and by 10 and 14% in the other two.", "The k-points can move a metal's low modes far: in our tests a denser mesh raised one by half in one metal, and made a large imaginary one real in another.", "Our tests of these vibrations against measurement had no crystal with a partly filled 4f shell in the core.", "The values leave out spin–orbit coupling.", "The remaining notes are on the crystal's structure and ground state.", "Pr is calculated as trivalent, with its 4f electrons held in the core, so their moment and levels are left out. Its PAW file is pslibrary's, regenerated with an added f projector that was set by agreement with VASP.", "The ground state's values with spin–orbit coupling are our DFT code's without it, plus the changes that VASP finds in r²SCAN, since our DFT code can't add it with our PAW files that hold 4f electrons in the core."], "caution": "Some of these results are doubtful; see the notes after them.", "structure": {"cell": {"a": 9.56, "c": 7.826}, "sites": [["Li", "2b", "1/3", "2/3", 0], ["Li", "6c", 0.1667, 0.8333, 0.3947], ["Pr", "2a", 0, 0, 0.1788], ["Pr", "6c", 0.4898, 0.5102, 0.6837], ["Sn", "2b", "1/3", "2/3", 0.4157], ["Sn", "6c", 0.1667, 0.8333, 0.9476]], "relaxed_in": "r²SCAN", "starting_structure": "a calculated one from the Materials Project"}, "values": {"highest_mode_slope_cm-1_per_GPa": 8.8, "highest_mode_gruneisen_parameter": 1.12, "least_gruneisen_parameter_of_modes_from_50_cm-1": 0.5, "modes": [{"frequency_cm-1": 28, "symmetry": "E2", "allowed_in": "Raman", "gruneisen_parameter": null, "slope_cm-1_per_GPa": null, "kinetic_energy_and_motion": "Pr 59%, Sn 28%"}, {"frequency_cm-1": 51, "symmetry": "A1", "allowed_in": "Raman and infrared", "gruneisen_parameter": 3.9, "slope_cm-1_per_GPa": 3.9, "kinetic_energy_and_motion": "Pr 63%, Sn 27%"}, {"frequency_cm-1": 71, "symmetry": "E1", "allowed_in": "Raman and infrared", "gruneisen_parameter": 2.0, "slope_cm-1_per_GPa": 2.8, "kinetic_energy_and_motion": "Sn 55%, Pr 43%"}, {"frequency_cm-1": 76, "symmetry": "B2", "allowed_in": "neither Raman nor infrared", "gruneisen_parameter": 1.4, "slope_cm-1_per_GPa": 2.2, "kinetic_energy_and_motion": "Pr 97%"}, {"frequency_cm-1": 78, "symmetry": "A1", "allowed_in": "Raman and infrared", "gruneisen_parameter": 4.2, "slope_cm-1_per_GPa": 6.5, "kinetic_energy_and_motion": "Sn 45%, Pr 45%"}, {"frequency_cm-1": 78, "symmetry": "E2", "allowed_in": "Raman", "gruneisen_parameter": 1.5, "slope_cm-1_per_GPa": 2.3, "kinetic_energy_and_motion": "Pr 89%"}, {"frequency_cm-1": 80, "symmetry": "B1", "allowed_in": "neither Raman nor infrared", "gruneisen_parameter": 2.0, "slope_cm-1_per_GPa": 3.1, "kinetic_energy_and_motion": "Sn 88%"}, {"frequency_cm-1": 80, "symmetry": "A2", "allowed_in": "neither Raman nor infrared", "gruneisen_parameter": 1.5, "slope_cm-1_per_GPa": 2.4, "kinetic_energy_and_motion": "Pr 97%"}, {"frequency_cm-1": 80, "symmetry": "E2", "allowed_in": "Raman", "gruneisen_parameter": 1.6, "slope_cm-1_per_GPa": 2.5, "kinetic_energy_and_motion": "Pr 84%, Sn 16%"}, {"frequency_cm-1": 81, "symmetry": "A1", "allowed_in": "Raman and infrared", "gruneisen_parameter": 1.8, "slope_cm-1_per_GPa": 2.9, "kinetic_energy_and_motion": "Pr 75%, Sn 23%"}, {"frequency_cm-1": 83, "symmetry": "E2", "allowed_in": "Raman", "gruneisen_parameter": 1.6, "slope_cm-1_per_GPa": 2.5, "kinetic_energy_and_motion": "Pr 85%"}, {"frequency_cm-1": 86, "symmetry": "E1", "allowed_in": "Raman and infrared", "gruneisen_parameter": 1.4, "slope_cm-1_per_GPa": 2.4, "kinetic_energy_and_motion": "Sn 52%, Pr 48%"}, {"frequency_cm-1": 91, "symmetry": "E2", "allowed_in": "Raman", "gruneisen_parameter": 1.8, "slope_cm-1_per_GPa": 3.3, "kinetic_energy_and_motion": "Sn 75%, Pr 23%"}, {"frequency_cm-1": 92, "symmetry": "B2", "allowed_in": "neither Raman nor infrared", "gruneisen_parameter": 1.8, "slope_cm-1_per_GPa": 3.3, "kinetic_energy_and_motion": "Sn 96%"}, {"frequency_cm-1": 93, "symmetry": "E1", "allowed_in": "Raman and infrared", "gruneisen_parameter": 2.2, "slope_cm-1_per_GPa": 4.0, "kinetic_energy_and_motion": "Sn 82%"}, {"frequency_cm-1": 98, "symmetry": "A2", "allowed_in": "neither Raman nor infrared", "gruneisen_parameter": 1.4, "slope_cm-1_per_GPa": 2.8, "kinetic_energy_and_motion": "Sn 95%"}, {"frequency_cm-1": 98, "symmetry": "E2", "allowed_in": "Raman", "gruneisen_parameter": 1.7, "slope_cm-1_per_GPa": 3.3, "kinetic_energy_and_motion": "Sn 79%, Pr 19%"}, {"frequency_cm-1": 101, "symmetry": "B1", "allowed_in": "neither Raman nor infrared", "gruneisen_parameter": 0.9, "slope_cm-1_per_GPa": 1.9, "kinetic_energy_and_motion": "Sn 60%, Pr 40%"}, {"frequency_cm-1": 101, "symmetry": "A1", "allowed_in": "Raman and infrared", "gruneisen_parameter": 2.2, "slope_cm-1_per_GPa": 4.3, "kinetic_energy_and_motion": "Sn 59%, Pr 39%"}, {"frequency_cm-1": 102, "symmetry": "E1", "allowed_in": "Raman and infrared", "gruneisen_parameter": 0.5, "slope_cm-1_per_GPa": 1.1, "kinetic_energy_and_motion": "Pr 55%, Sn 44%"}, {"frequency_cm-1": 104, "symmetry": "B1", "allowed_in": "neither Raman nor infrared", "gruneisen_parameter": 1.1, "slope_cm-1_per_GPa": 2.2, "kinetic_energy_and_motion": "Sn 77%, Pr 20%"}, {"frequency_cm-1": 108, "symmetry": "E1", "allowed_in": "Raman and infrared", "gruneisen_parameter": 1.4, "slope_cm-1_per_GPa": 2.9, "kinetic_energy_and_motion": "Pr 92%"}, {"frequency_cm-1": 108, "symmetry": "E2", "allowed_in": "Raman", "gruneisen_parameter": 1.9, "slope_cm-1_per_GPa": 4.1, "kinetic_energy_and_motion": "Sn 72%, Pr 27%"}, {"frequency_cm-1": 112, "symmetry": "B1", "allowed_in": "neither Raman nor infrared", "gruneisen_parameter": 1.7, "slope_cm-1_per_GPa": 3.7, "kinetic_energy_and_motion": "Pr 83%, Sn 15%"}, {"frequency_cm-1": 113, "symmetry": "E1", "allowed_in": "Raman and infrared", "gruneisen_parameter": 1.9, "slope_cm-1_per_GPa": 4.2, "kinetic_energy_and_motion": "Sn 54%, Pr 45%"}, {"frequency_cm-1": 123, "symmetry": "E1", "allowed_in": "Raman and infrared", "gruneisen_parameter": 2.0, "slope_cm-1_per_GPa": 4.9, "kinetic_energy_and_motion": "Sn 52%, Pr 47%"}, {"frequency_cm-1": 124, "symmetry": "E2", "allowed_in": "Raman", "gruneisen_parameter": 1.0, "slope_cm-1_per_GPa": 2.5, "kinetic_energy_and_motion": "Sn 98%"}, {"frequency_cm-1": 124, "symmetry": "A1", "allowed_in": "Raman and infrared", "gruneisen_parameter": 1.1, "slope_cm-1_per_GPa": 2.6, "kinetic_energy_and_motion": "Sn 95%"}, {"frequency_cm-1": 125, "symmetry": "B1", "allowed_in": "neither Raman nor infrared", "gruneisen_parameter": 2.0, "slope_cm-1_per_GPa": 5.0, "kinetic_energy_and_motion": "Sn 53%, Pr 46%"}, {"frequency_cm-1": 136, "symmetry": "B1", "allowed_in": "neither Raman nor infrared", "gruneisen_parameter": 1.1, "slope_cm-1_per_GPa": 2.8, "kinetic_energy_and_motion": "Pr 96%"}, {"frequency_cm-1": 187, "symmetry": "E1", "allowed_in": "Raman and infrared", "gruneisen_parameter": 1.45, "slope_cm-1_per_GPa": 5.3, "kinetic_energy_and_motion": "Li 96%"}, {"frequency_cm-1": 189, "symmetry": "B1", "allowed_in": "neither Raman nor infrared", "gruneisen_parameter": 1.34, "slope_cm-1_per_GPa": 5.0, "kinetic_energy_and_motion": "Li 95%"}, {"frequency_cm-1": 200, "symmetry": "A1", "allowed_in": "Raman and infrared", "gruneisen_parameter": 1.44, "slope_cm-1_per_GPa": 5.7, "kinetic_energy_and_motion": "Li 84%"}, {"frequency_cm-1": 204, "symmetry": "B1", "allowed_in": "neither Raman nor infrared", "gruneisen_parameter": 2.06, "slope_cm-1_per_GPa": 8.3, "kinetic_energy_and_motion": "Li 96%"}, {"frequency_cm-1": 205, "symmetry": "E2", "allowed_in": "Raman", "gruneisen_parameter": 1.32, "slope_cm-1_per_GPa": 5.3, "kinetic_energy_and_motion": "Li 85%"}, {"frequency_cm-1": 214, "symmetry": "A1", "allowed_in": "Raman and infrared", "gruneisen_parameter": 1.91, "slope_cm-1_per_GPa": 8.1, "kinetic_energy_and_motion": "Li 91%"}, {"frequency_cm-1": 376, "symmetry": "E2", "allowed_in": "Raman", "gruneisen_parameter": 1.07, "slope_cm-1_per_GPa": 8.0, "kinetic_energy_and_motion": "Li 98%"}, {"frequency_cm-1": 376, "symmetry": "A2", "allowed_in": "neither Raman nor infrared", "gruneisen_parameter": 1.08, "slope_cm-1_per_GPa": 8.0, "kinetic_energy_and_motion": "Li 98%"}, {"frequency_cm-1": 377, "symmetry": "B2", "allowed_in": "neither Raman nor infrared", "gruneisen_parameter": 1.08, "slope_cm-1_per_GPa": 8.0, "kinetic_energy_and_motion": "Li 97%"}, {"frequency_cm-1": 379, "symmetry": "E1", "allowed_in": "Raman and infrared", "gruneisen_parameter": 1.08, "slope_cm-1_per_GPa": 8.1, "kinetic_energy_and_motion": "Li 97%"}, {"frequency_cm-1": 380, "symmetry": "E2", "allowed_in": "Raman", "gruneisen_parameter": 1.03, "slope_cm-1_per_GPa": 7.7, "kinetic_energy_and_motion": "Li 99%"}, {"frequency_cm-1": 385, "symmetry": "E1", "allowed_in": "Raman and infrared", "gruneisen_parameter": 1.07, "slope_cm-1_per_GPa": 8.1, "kinetic_energy_and_motion": "Li 98%"}, {"frequency_cm-1": 386, "symmetry": "E2", "allowed_in": "Raman", "gruneisen_parameter": 1.21, "slope_cm-1_per_GPa": 9.2, "kinetic_energy_and_motion": "Li 98%"}, {"frequency_cm-1": 389, "symmetry": "A1", "allowed_in": "Raman and infrared", "gruneisen_parameter": 1.14, "slope_cm-1_per_GPa": 8.8, "kinetic_energy_and_motion": "Li 100%"}, {"frequency_cm-1": 391, "symmetry": "E1", "allowed_in": "Raman and infrared", "gruneisen_parameter": 1.14, "slope_cm-1_per_GPa": 8.8, "kinetic_energy_and_motion": "Li 98%"}, {"frequency_cm-1": 397, "symmetry": "B1", "allowed_in": "neither Raman nor infrared", "gruneisen_parameter": 1.12, "slope_cm-1_per_GPa": 8.8, "kinetic_energy_and_motion": "Li 98%"}], "bulk_modulus_GPa": 51, "percent_change_of_axes_for_1_percent_of_volume": {"a": 0.3, "c": 0.4}}, "ground_state": {"method": "r²SCAN", "program": "our DFT code", "energy_above_hull_meV_per_atom": 0, "magnetic_order_without_4f_moments": "none"}, "notes_on_the_results": {"notes": ["If it's really a metal, free electrons largely hide the infrared lines.", "A separate calculation of its harmonic spectrum, by frozen waves, found no imaginary mode at its own wavevectors.", "The remaining notes are on the crystal's structure and ground state.", "Only estimates put some other structures of this formula higher, so one may still be lower. They rest partly on a stored DFT result in VASP's r²SCAN, shifted by a fit to the scale of our DFT code's r²SCAN, and partly on a structure that a learned potential relaxed, and DFT didn't.", "The ground state's bands, in r²SCAN, touch or overlap only slightly, and that functional can close a real gap."]}, "run_times": {"this_property": ["Our DFT code, r²SCAN relaxation in a fixed cell, 5 runs (24 atoms, 189 k-points): from 14 s (1 step) to 1.9 min (3 steps) on 16 vCPUs, summing to 5.0 min.", "Our DFT code, r²SCAN DFPT Γ-point phonons with their ground state, 3 runs (24 atoms, 189 k-points): 43 min to 2.0 h each on 16 vCPUs, summing to 4.5 h.", "Together these used 74 vCPU-hours."]}}